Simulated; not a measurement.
{"formula": "Sr4ZrN4", "space_group": "P-1", "property": "infrared spectrum", "method": {"name": "r²SCAN, from the harmonic vibrations at Γ and the Born charges", "program": "dft", "known_error": "In our tests of r²SCAN on 200 measured infrared and Raman lines of 41 crystals, half of the frequencies were within 1.6% and nine in ten within 7%, soft ones worst, but no intensity was compared with a measurement."}, "notes": ["By symmetry, the optical modes are 27Ag, seen in Raman spectra alone; and 24Au, seen in infrared spectra alone.", "Only a few kinds of bond are examined in naming a mode's motion, so it may also stretch others.", "The lines are at their harmonic, transverse frequencies. Stability away from Γ wasn't calculated. Intensities are areas, averaged over directions and for a mole of the formula as it's written. A relative one has the largest as 100, and is null where symmetry forbids the line. Only the main shares of the kinetic energy are given.", "The remaining notes are on the crystal's structure and ground state.", "The gap in r²SCAN is typically 20 to 30% too narrow, by our tests."], "caution": "Some of these results are doubtful; see the notes after them.", "structure": {"cell": {"a": 6.48, "b": 6.47, "c": 9.686, "alpha": 79.84, "beta": 71.52, "gamma": 67.68}, "sites": [["Sr", "2i", 0.0199, 0.2693, 0.4283], ["Sr", "2i", 0.0934, 0.7552, 0.1794], ["Sr", "2i", 0.2624, 0.2518, 0.0181], ["Sr", "2i", 0.4546, 0.2338, 0.6059], ["Zr", "2i", 0.3481, 0.7156, 0.7595], ["N", "2i", 0.1391, 0.516, 0.804], ["N", "2i", 0.2037, 0.9718, 0.6159], ["N", "2i", 0.3235, 0.4826, 0.3692], ["N", "2i", 0.3399, 0.8691, 0.9347]], "relaxed_in": "r²SCAN", "starting_structure": "a calculated one from the Materials Project"}, "values": {"infrared_active_lines": 24, "strongest_line_cm-1": 466, "its_intensity_km_per_mol": 1833, "total_intensity_km_per_mol": 9005, "highest_polar_longitudinal_frequency_cm-1": 666, "lines": [{"frequency_cm-1": 49, "symmetry": "Ag", "relative_intensity": null, "raman_active": true, "kinetic_energy": "Sr 90%"}, {"frequency_cm-1": 78, "symmetry": "Au", "relative_intensity": 3, "raman_active": false, "kinetic_energy": "Sr 92%"}, {"frequency_cm-1": 86, "symmetry": "Ag", "relative_intensity": null, "raman_active": true, "kinetic_energy": "Sr 96%"}, {"frequency_cm-1": 91, "symmetry": "Au", "relative_intensity": 2, "raman_active": false, "kinetic_energy": "Sr 92%"}, {"frequency_cm-1": 99, "symmetry": "Au", "relative_intensity": 0, "raman_active": false, "kinetic_energy": "Sr 96%"}, {"frequency_cm-1": 101, "symmetry": "Ag", "relative_intensity": null, "raman_active": true, "kinetic_energy": "Sr 79%, Zr 16%"}, {"frequency_cm-1": 107, "symmetry": "Ag", "relative_intensity": null, "raman_active": true, "kinetic_energy": "Sr 90%"}, {"frequency_cm-1": 109, "symmetry": "Ag", "relative_intensity": null, "raman_active": true, "kinetic_energy": "Sr 77%, Zr 16%"}, {"frequency_cm-1": 114, "symmetry": "Au", "relative_intensity": 0, "raman_active": false, "kinetic_energy": "Sr 94%"}, {"frequency_cm-1": 121, "symmetry": "Ag", "relative_intensity": null, "raman_active": true, "kinetic_energy": "Sr 93%"}, {"frequency_cm-1": 129, "symmetry": "Au", "relative_intensity": 0, "raman_active": false, "kinetic_energy": "Sr 91%"}, {"frequency_cm-1": 134, "symmetry": "Ag", "relative_intensity": null, "raman_active": true, "kinetic_energy": "Sr 48%, Zr 40%"}, {"frequency_cm-1": 135, "symmetry": "Ag", "relative_intensity": null, "raman_active": true, "kinetic_energy": "Sr 85%"}, {"frequency_cm-1": 136, "symmetry": "Au", "relative_intensity": 7, "raman_active": false, "kinetic_energy": "Sr 81%"}, {"frequency_cm-1": 144, "symmetry": "Au", "relative_intensity": 3, "raman_active": false, "kinetic_energy": "Sr 87%"}, {"frequency_cm-1": 148, "symmetry": "Ag", "relative_intensity": null, "raman_active": true, "kinetic_energy": "Sr 94%"}, {"frequency_cm-1": 150, "symmetry": "Ag", "relative_intensity": null, "raman_active": true, "kinetic_energy": "Sr 94%"}, {"frequency_cm-1": 154, "symmetry": "Au", "relative_intensity": 0, "raman_active": false, "kinetic_energy": "Sr 94%"}, {"frequency_cm-1": 169, "symmetry": "Au", "relative_intensity": 5, "raman_active": false, "kinetic_energy": "Sr 86%"}, {"frequency_cm-1": 174, "symmetry": "Au", "relative_intensity": 37, "raman_active": false, "kinetic_energy": "Zr 45%, Sr 32%, N 23%", "motion": "shifts ZrN₄ groups"}, {"frequency_cm-1": 175, "symmetry": "Ag", "relative_intensity": null, "raman_active": true, "kinetic_energy": "Sr 79%"}, {"frequency_cm-1": 182, "symmetry": "Ag", "relative_intensity": null, "raman_active": true, "kinetic_energy": "Sr 71%, Zr 19%"}, {"frequency_cm-1": 196, "symmetry": "Au", "relative_intensity": 30, "raman_active": false, "kinetic_energy": "Zr 45%, Sr 38%, N 17%", "motion": "shifts ZrN₄ groups"}, {"frequency_cm-1": 197, "symmetry": "Ag", "relative_intensity": null, "raman_active": true, "kinetic_energy": "Sr 46%, Zr 41%"}, {"frequency_cm-1": 198, "symmetry": "Ag", "relative_intensity": null, "raman_active": true, "kinetic_energy": "Sr 55%, Zr 29%, N 15%"}, {"frequency_cm-1": 207, "symmetry": "Ag", "relative_intensity": null, "raman_active": true, "kinetic_energy": "Sr 72%"}, {"frequency_cm-1": 209, "symmetry": "Au", "relative_intensity": 23, "raman_active": false, "kinetic_energy": "Sr 62%, N 19%, Zr 19%"}, {"frequency_cm-1": 225, "symmetry": "Ag", "relative_intensity": null, "raman_active": true, "kinetic_energy": "N 87%", "motion": "turns ZrN₄ groups"}, {"frequency_cm-1": 229, "symmetry": "Au", "relative_intensity": 0, "raman_active": false, "kinetic_energy": "N 84%, Sr 16%", "motion": "turns ZrN₄ groups"}, {"frequency_cm-1": 250, "symmetry": "Au", "relative_intensity": 0, "raman_active": false, "kinetic_energy": "N 82%", "motion": "turns ZrN₄ groups"}, {"frequency_cm-1": 268, "symmetry": "Ag", "relative_intensity": null, "raman_active": true, "kinetic_energy": "N 89%", "motion": "turns ZrN₄ groups"}, {"frequency_cm-1": 277, "symmetry": "Au", "relative_intensity": 3, "raman_active": false, "kinetic_energy": "N 97%", "motion": "turns ZrN₄ groups"}, {"frequency_cm-1": 301, "symmetry": "Ag", "relative_intensity": null, "raman_active": true, "kinetic_energy": "N 87%", "motion": "turns ZrN₄ groups"}, {"frequency_cm-1": 305, "symmetry": "Au", "relative_intensity": 26, "raman_active": false, "kinetic_energy": "N 79%, Zr 17%", "motion": "bends ZrN₄ groups"}, {"frequency_cm-1": 318, "symmetry": "Au", "relative_intensity": 21, "raman_active": false, "kinetic_energy": "N 83%, Zr 15%", "motion": "bends ZrN₄ groups"}, {"frequency_cm-1": 326, "symmetry": "Ag", "relative_intensity": null, "raman_active": true, "kinetic_energy": "N 94%", "motion": "bends ZrN₄ groups"}, {"frequency_cm-1": 332, "symmetry": "Au", "relative_intensity": 23, "raman_active": false, "kinetic_energy": "N 89%", "motion": "bends ZrN₄ groups"}, {"frequency_cm-1": 333, "symmetry": "Ag", "relative_intensity": null, "raman_active": true, "kinetic_energy": "N 90%", "motion": "bends ZrN₄ groups"}, {"frequency_cm-1": 352, "symmetry": "Ag", "relative_intensity": null, "raman_active": true, "kinetic_energy": "N 95%", "motion": "bends ZrN₄ groups"}, {"frequency_cm-1": 361, "symmetry": "Ag", "relative_intensity": null, "raman_active": true, "kinetic_energy": "N 95%", "motion": "bends ZrN₄ groups"}, {"frequency_cm-1": 384, "symmetry": "Au", "relative_intensity": 19, "raman_active": false, "kinetic_energy": "N 93%", "motion": "bends ZrN₄ groups"}, {"frequency_cm-1": 391, "symmetry": "Ag", "relative_intensity": null, "raman_active": true, "kinetic_energy": "N 95%", "motion": "bends ZrN₄ groups"}, {"frequency_cm-1": 411, "symmetry": "Au", "relative_intensity": 15, "raman_active": false, "kinetic_energy": "N 96%", "motion": "bends ZrN₄ groups"}, {"frequency_cm-1": 466, "symmetry": "Au", "relative_intensity": 100, "raman_active": false, "kinetic_energy": "N 83%, Zr 16%", "motion": "stretches Zr–N antisymmetrically"}, {"frequency_cm-1": 472, "symmetry": "Ag", "relative_intensity": null, "raman_active": true, "kinetic_energy": "N 85%", "motion": "stretches Zr–N antisymmetrically"}, {"frequency_cm-1": 492, "symmetry": "Ag", "relative_intensity": null, "raman_active": true, "kinetic_energy": "N 83%, Zr 16%", "motion": "stretches Zr–N antisymmetrically"}, {"frequency_cm-1": 495, "symmetry": "Au", "relative_intensity": 83, "raman_active": false, "kinetic_energy": "N 87%", "motion": "stretches Zr–N antisymmetrically"}, {"frequency_cm-1": 523, "symmetry": "Au", "relative_intensity": 88, "raman_active": false, "kinetic_energy": "N 85%", "motion": "stretches Zr–N antisymmetrically"}, {"frequency_cm-1": 581, "symmetry": "Ag", "relative_intensity": null, "raman_active": true, "kinetic_energy": "N 86%", "motion": "stretches Zr–N antisymmetrically"}, {"frequency_cm-1": 658, "symmetry": "Ag", "relative_intensity": null, "raman_active": true, "kinetic_energy": "N 100%", "motion": "stretches Zr–N symmetrically"}, {"frequency_cm-1": 662, "symmetry": "Au", "relative_intensity": 2, "raman_active": false, "kinetic_energy": "N 99%", "motion": "stretches Zr–N symmetrically"}]}, "ground_state": {"method": "r²SCAN", "program": "dft", "energy_above_hull_meV_per_atom": 0, "magnetic_order": "none"}, "notes_on_the_results": {"notes": ["The second strongest line, at 523 cm⁻¹, is 88% as strong as the strongest, so a small error could make them change places.", "The Born charges, as means over directions and each element's atoms, are 2.34 for Sr, 2.55 for Zr and −2.98 for N. A line's dipole needn't follow from the mean Born charges, since their principal values run from 1.93 to 2.81 for Sr and from −4.31 to −2.24 for N."]}, "run_times": {"this_property": ["r²SCAN DFPT Γ-point phonons, permittivity and Born charges with their ground state (18 atoms, 75 k-points, further k-points of its own for the field's response): 2.6 min on 16 vCPUs (AMD EPYC)."]}}